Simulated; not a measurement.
{"formula": "K3GdAs2S8", "space_group": "C2/c", "property": "magnetic ground state among collinear orders", "method": {"name": "r²SCAN+rVV10", "program": "dft", "known_error": "On compounds whose moments are Gd's in our tests, it told rightly whether a magnet has a net moment or is an antiferromagnet in 74 of 88, and gave a net moment to 14 of the 68 antiferromagnets."}, "notes": ["The moments are spins alone, and a site's is that within a sphere whose radius is about 0.4 of its atom's shortest bond.", "The gap in r²SCAN+rVV10 is typically 20 to 30% too narrow, by our tests."], "caution": "Some of these results are doubtful; see the notes after them.", "structure": {"cell": {"a": 10.343, "b": 18.551, "c": 8.746, "beta": 116.52}, "sites": [["K", "4a", 0, 0, 0], ["K", "4e", 0, 0.236, 0.25], ["K", "4e", 0, 0.4951, 0.25], ["Gd", "4e", 0, 0.7436, 0.25], ["As", "8f", 0.2192, 0.3781, 0.1034], ["S", "8f", 0.0122, 0.3568, 0.5186], ["S", "8f", 0.182, 0.1759, 0.65], ["S", "8f", 0.2001, 0.172, 0.0626], ["S", "8f", 0.246, 0.0085, 0.8726]], "relaxed_in": "r²SCAN+rVV10", "starting_structure": "a measured one from the Crystallography Open Database"}, "values": {"magnetic_order": "ferromagnetic", "kind_of_order_is_decided_in_this_method": false, "net_moment_μB_per_formula_unit": 7.0, "magnetisation_T": 0.22, "site_moments_μB": {"Gd": 6.99}, "list_of_orders": [{"order": "spins opposed in none of the Gd–Gd pairs at 5.07 Å, all at 8.13 Å and half at 10.04 Å", "energy_meV_per_magnetic_atom": 0.0}, {"order": "spins opposed in none of the Gd–Gd pairs at 5.07 Å, none at 8.13 Å and all at 10.04 Å", "energy_meV_per_magnetic_atom": 0.0}, {"order": "parallel spins", "energy_meV_per_magnetic_atom": 0}, {"order": "spins opposed in half of the Gd–Gd pairs at 5.07 Å, half at 8.13 Å and all at 10.04 Å", "energy_meV_per_magnetic_atom": 0.2}, {"order": "spins opposed in all of the Gd–Gd pairs at 5.07 Å, all at 8.13 Å and all at 10.04 Å", "energy_meV_per_magnetic_atom": 0.5}]}, "ground_state": {"method": "r²SCAN+rVV10", "program": "dft", "energy_above_hull_meV_per_atom": 0}, "notes_on_the_results": {"notes": ["By their coarse meshes of k-points, the list's energies can be several meV off.", "The lowest orders that were compared lie within 1 meV per magnetic atom of each other, so in this method the crystal would order only below about 10 K, if at all, unless other pairs of spins couple more strongly.", "The magnetic order is undecided, since the lowest states are too close to rank with confidence. One of them has opposed spins and no net moment, and the values are for another.", "This is the lowest state found from nine collinear starts. The list's distances and energies, per Gd, are from rougher runs with fewer k-points, on the structure relaxed from parallel spins. With the full k-points, and relaxed only where that promised a gain, the best other state lies within 0.1 meV per Gd of it. The list leaves out further states, from +0.2 up."]}}